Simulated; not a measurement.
{"formula": "Al3O4F", "space_group": "Cc", "property": "spontaneous polarisation and its reversal", "method": {"name": "r²SCAN, by the Berry phase along a path from a relaxed non-polar structure, at 0 K", "program": "The DFT code, with our own scripts for that structure, the path, the branch and the barrier", "known_error": "In our tests on 22 ferroelectric phases, the polarisation at 0 K was typically 28% from the one measured at finite temperature and usually too high, by half or more in all five with barriers under 5 meV per atom. At worst it was 6.6 times the measured one in SrBi₂Ta₂O₉ and 3.5 times in Sn₂P₂S₆, or 1.9 and 2.3 times other published values, which we took up only after seeing those misses. No measurement tests the barrier or the field."}, "notes": ["The polarisation by this route is the change from the reference, a non-polar structure halfway to the reversed crystal, on the one branch that the Berry phase follows over 7 points of a path from there to the crystal, which are interpolated and not relaxed. It is the charge that this route carries, and one that moves other atoms, or turns whole molecules, can give another size or the opposite sign.", "The components add as vectors along the cell's oblique axes, and so aren't projections.", "The reference was relaxed with its symmetry held, and is given with its own axes, origin and order of sites.", "The shifts of the crystal's sites run from the reference to the crystal, and are measured from the mean of the F atoms.", "The reference is the top of the path. Another route could be easier.", "The ideal field comes from the path's steepest slope of the energy against the polarisation, with the whole crystal turning over at once. Real crystals switch at far lower fields, by moving the walls between domains, if they don't break down first.", "Of three far references that were found, DFT was given only the one that a learned potential, PET-OMat, chose after relaxing each itself. No value here is the potential's.", "References were sought only in the crystal's primitive cell. An antipolar order that needs a larger cell wasn't tried, and could lie far lower, even below the crystal.", "The remaining notes are on the crystal's structure and ground state.", "The gap in r²SCAN is typically 20 to 30% too narrow, by our tests."], "caution": "Some of these results are doubtful; see the notes after them.", "values": {"spontaneous_polarisation_μC_per_cm2": null, "switching_barrier_upper_bound_meV_per_atom": 197, "polar_well_depth_upper_bound_meV_per_atom": 72.6, "ideal_switching_field_upper_bound_MV_per_cm": 65.1, "polarisation_by_this_route_μC_per_cm2": 85.5, "its_components_along_the_axes_μC_per_cm2": {"a": 74.8, "c": -22.7}, "quanta_between_branches_μC_per_cm2": {"a": 107, "c": 74.6}, "shifts_along_the_polarisation_Å": {"Al1": -0.04, "Al2": 0.16, "Al3": 0.88, "O1": -0.18, "O2": -0.08, "O3": 0.0, "O4": -0.13, "F": 0.0}, "reference_band_gap_eV": 5.05, "reference_energy_above_the_crystal_meV_per_atom": 197, "reference_structure": {"space_group": "C2/c", "cell": {"a": 9.527, "b": 4.85, "c": 6.606, "beta": 105.72}, "sites": [["Al", "4e", 0, 0.0114, 0.25], ["Al", "8f", 0.2098, 0.4947, 0.4003], ["O", "8f", 0.1127, 0.173, 0.4651], ["O", "8f", 0.2071, 0.3268, 0.1492], ["F", "4e", 0, 0.6498, 0.25]]}}, "structure": {"cell": {"a": 9.597, "b": 4.775, "c": 6.665, "beta": 110.49}, "sites": [["Al", "4a", 0, 0.006, 0], ["Al", "4a", 0.1029, 0.489, 0.2036], ["Al", "4a", 0.3559, 0.0183, 0.2694], ["O", "4a", 0.0619, 0.3396, 0.4364], ["O", "4a", 0.1775, 0.1646, 0.1465], ["O", "4a", 0.3996, 0.1667, 0.5461], ["O", "4a", 0.4828, 0.3096, 0.2388], ["F", "4a", 0.287, 0.3383, 0.8327]], "relaxed_in": "r²SCAN", "starting_structure": "a calculated one from the Alexandria database"}, "ground_state": {"method": "r²SCAN", "program": "dft", "energy_above_hull_meV_per_atom": 74, "magnetic_order": "none"}, "notes_on_the_results": {"notes": ["The polarisation is given as this route's and not as the crystal's, since another route gives a different one, and might be the easier if the paths were relaxed.", "The path has a gap at every point that was calculated.", "Another reference, in space group C2/c, lies 72.6 meV per atom above the crystal, so the polar well is at most that deep. Its unrelaxed path's barrier is 238 meV per atom. By that route the polarisation would be 132 μC/cm² along [−0.45 0 −1], since other atoms end in other places, and so more or less charge is carried across the crystal.", "The search went on to far references, which take a large shear, or a shift of over 1.2 Å for some atom or 0.56 Å as a root mean square. Their paths' values are printed only for comparison, since a real crystal may well not switch by so long a route.", "A far one, in space group C2/c, lies 274 meV per atom above the crystal. Its unrelaxed path's barrier is 295 meV per atom, and it carries 70.4 μC/cm²."]}, "run_times": {"this_property": ["r²SCAN relaxation, 5 runs (16 atoms): from 4 s (75 k-points, 2 steps) to 8 s (72 k-points, 10 steps) on 16 vCPUs, summing to 31 s.", "r²SCAN single point, 3 runs (16 atoms): from 5 s (240 k-points) to 7 s (288 k-points) on 16 vCPUs, summing to 18 s.", "r²SCAN single point with band energies, 3 runs (16 atoms): from 6 s (72 k-points, bands at 141 k-points) to 8 s (64 k-points, bands at 141 k-points) on 16 vCPUs (AMD EPYC), summing to 21 s.", "r²SCAN single point with band energies, 3 runs (16 atoms): from 13 s (75 k-points, bands at 5 k-points) to 24 s (64 k-points, bands at 40 k-points) on 4 vCPUs (Intel Xeon), summing to 52 s.", "r²SCAN single point with Berry-phase polarisation, 23 runs (16 atoms, 144 k-points): 14 to 32 s each on 4 vCPUs (Intel Xeon), summing to 9.2 min.", "The learned potential PET-OMat, screening of polarisation-switching paths (16 atoms, 3 paths): 21 s on 4 vCPUs (Intel Xeon).", "Together these used 60 vCPU-minutes."]}}